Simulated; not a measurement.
{"formula": "BaNiO3", "space_group": "P6_3/mmc", "property": "point defect", "of": {"defect": "interstitial Ni"}, "method": {"name": "HSE06 supercell at one k-point, with the atoms held where r²SCAN left them after a search in PBEsol, and corrected for its size", "program": "VASP 6.6.1, with our DFT code for the band gap and the permittivities, and pydefect 0.10.1 for the correction", "known_error": "This sort of defect wasn't checked systematically, but donors' levels deeper than 0.1 eV were 0.3 eV from measured ones on average, and anion vacancies' 0.5 eV."}, "notes": ["Charges from +4 to −2 were calculated, in a supercell of 60 atoms whose images lie 9.6 Å apart. There, at one mean-value k-point, away from Γ, VASP relaxed 33 defect structures with PBEsol, and then, with r²SCAN, the best at each charge that the defect held. A relaxation stops, often at its first step in the second functional, once it is predicted to gain under 4 meV more in the first or 8 meV in the second, and that gain is counted. One that runs out of steps may have up to 50 meV left. The size correction (after Kumagai and Oba) uses a static permittivity of 12 to 103 by axis.", "Only its likeliest places were calculated, so a lower one may have been missed. Only the nearest neighbours are listed, so longer bonds may be left out. The host's Ni may turn high-spin beside a defect, which wasn't sought, so lower states may have been missed.", "In such a compound of Ni, HSE06's gap may be too wide as well as too narrow, and the levels' depths err with it.", "The remaining notes are on the crystal's structure and ground state.", "The gap in r²SCAN is typically 20 to 30% too narrow, by our tests."], "caution": "Some of these results are doubtful; see the notes after them.", "values": {"host_band_gap_eV": 3.25, "stable_charges": null, "transition_levels": [{"charges": "+2/-1", "above_valence_band_eV": null, "below_conduction_band_eV": null}, {"charges": "-1/-2", "above_valence_band_eV": null, "below_conduction_band_eV": null}]}, "structure": {"cell": {"a": 5.65, "c": 4.779}, "sites": [["Ba", "2c", "1/3", "2/3", 0.25], ["Ni", "2a", 0, 0, 0], ["O", "6h", 0.8533, 0.7066, 0.25]], "relaxed_in": "r²SCAN", "starting_structure": "a calculated one from the Materials Project"}, "ground_state": {"method": "r²SCAN", "program": "our DFT code", "energy_above_hull_meV_per_atom": 0, "magnetic_order": "none"}, "notes_on_the_results": {"notes": ["VASP then ran HSE06 on seven of the defect's structures and on the perfect cell, with the atoms held. Those are the states that were stable in r²SCAN or might become so, with any other spin that lay lowest in PBEsol but that neither of the two could hold, and the hybrid hasn't tested any other charge. The valence-band top is the perfect cell's highest level, moved by r²SCAN's step from its k-point to the true top, and the gap of 3.3 eV is HSE06's by our DFT code.", "The study in r²SCAN has these doubts. The closed shell at a charge of 0 came out unstable beside a stable open one, from whose structure it wasn't started. So a lower form or spin of it may have been missed, and its energy and levels aren't settled. That charge may be the lowest in mid-gap, so the energy there isn't settled. The hybrid ran only on its structures, so a level beside a charge of 0 isn't settled here either.", "As the Fermi level rises through the gap, the defect's charge seems to go from +2 to −1, then −2. (+2/−1) isn't settled: at a charge of 0, a further hole may well be held like the one before it, but this method can't show by how much. Whatever that state's energy, the charges +1 and −1 cross 1.59 eV above the valence-band top and 1.66 eV below the conduction-band bottom, so the acceptor level is at least that deep. The charge of +2 may not be stable at all, since the state at a charge of 0 may lie lower. (−1/−2) isn't settled, and came out 1.83 eV above the valence-band top and 1.42 eV below the conduction-band bottom.", "Counting from the valence-band top, the study from r²SCAN's energies, in the same gap, has (+2/+1) at 1.48 eV; (+1/−1) at 2.33 eV; (−1/−2) at 2.67 eV. Not all of that study's levels are settled.", "At a charge of +2, it has 4 O at 1.91 Å. At a charge of −1, with one unpaired electron and 81% of the atoms' spin on four Ni, it has 3 O at 1.76 Å. At a charge of −2, with four unpaired electrons and 74% of the atoms' spin on four Ni, it has 4 O at 1.87 Å.", "At a charge of +4, HSE06 leaves a force of 1.7 eV/Å, net of any in the perfect cell, on an atom of a localised state that misses being stable by 0.09 eV, so that state might gain up to some tenths of an eV by relaxing.", "Where Ni has a partly filled d or f shell, its levels are less sure, since its structures and spins come from semilocal functionals, and a hybrid too can misplace such a shell. At a charge of −1 the host's own atoms have taken moments in the hybrid, which the runs without spin lack. That can make it far too stable, so these levels and energies can't be trusted. Not every starting structure settled in the search for a distortion that traps an electron at a charge of +4, so a lower state at a charge of +3 may have been missed.", "These further numbers aren't settled. Another state at a charge of +4 isn't counted, since some of the charge is in a band. If it is counted, then by HSE06's own states, at +4, +2, +1, 0, −1 and −2, (0/−1) lies 0.34 eV inside the valence band, and (+4/+2) lies 0.52 eV above the valence-band top. The energy of so spread a hole depends on the cell. At its one k-point, the perfect crystal's highest filled level lies 0.06 eV below the valence-band top, and the hole gains up to 0.17 eV by exchange with itself.", "The remaining notes are on the crystal's structure and ground state.", "The crystal's relaxation began in space group P6_3mc with 10 atoms in the primitive cell, and ended within 0.03 Å of the higher symmetry of space group P6_3/mmc."]}, "run_times": {"this_property": ["Our DFT code, r²SCAN single point (10 atoms, 80 k-points): 7 s on 4 vCPUs (AMD EPYC).", "Our DFT code, HSE06 single point with band energies (10 atoms, 80 k-points, bands at 2 k-points): 26 s on 16 vCPUs (AMD EPYC).", "Our DFT code, r²SCAN single point with band energies (10 atoms, 150 k-points, bands at 4 k-points): 11 s on 4 vCPUs (AMD EPYC).", "Our DFT code, r²SCAN DFPT Γ-point phonons, permittivity and Born charges with their ground state (10 atoms, 150 k-points, further k-points of its own for the field's response): 18 s on 16 vCPUs (AMD EPYC).", "Our DFT code, r²SCAN DFPT Γ-point phonons with their ground state (10 atoms, 576 k-points): 32 s on 16 vCPUs (AMD EPYC).", "pydefect, finite-size charge corrections, 43 runs: 2 to 3 s each on 4 vCPUs, summing to 95 s.", "Its runs, timed or not, include those on the perfect crystal, and the semilocal search for the defect's structures."]}}